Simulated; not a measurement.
{"formula": "C8H8Br2N4O2Re", "space_group": "C2/c", "property": "band gap", "method": {"name": "HSE06, without phonons or spin–orbit coupling", "program": "dft", "known_error": "In our one test on a magnet of a 4d or 5d metal HSE06's gap was about 2 eV wider than the measured one, and in 44 magnetic insulators of 3d metals it missed by 0.7 eV on average."}, "notes": ["Spin–orbit coupling, which is left out, may change this gap.", "An atomic sphere holds only a third to three quarters of a 4d or 5d ion's spin.", "The remaining notes are on the crystal's structure and ground state.", "The magnetic orders were compared without spin–orbit coupling, which is strong on Re, and can change which is lowest.", "r²SCAN+rVV10 can choose the wrong magnetic order, or give one to a crystal that really has none."], "caution": "The crystal's structure or ground state is in some doubt; see the notes after the results.", "structure": {"cell": {"a": 7.303, "b": 13.944, "c": 12.511, "beta": 88.79}, "sites": [["Re", "4e", 0, 0.1335, 0.25], ["C", "8f", 0.0912, 0.3357, 0.3663], ["C", "8f", 0.1281, 0.0296, 0.3126], ["C", "8f", 0.1753, 0.2604, 0.6439], ["C", "8f", 0.2326, 0.3803, 0.4156], ["O", "8f", 0.2, 0.0371, 0.8481], ["N", "8f", 0.1217, 0.1817, 0.5919], ["N", "8f", 0.1506, 0.2477, 0.3289], ["H", "8f", -0.0039, 0.172, 0.5602], ["H", "8f", 0.047, 0.36, 0.1443], ["H", "8f", 0.0876, 0.3212, 0.6591], ["H", "8f", 0.2425, 0.4498, 0.4529], ["Br", "8f", 0.2298, 0.1483, 0.0967]], "relaxed_in": "r²SCAN+rVV10", "starting_structure": "a measured one from the Crystallography Open Database"}, "values": {"band_gap_eV": 1.29, "gap_type": "direct", "valence_top_at": "Γ", "conduction_bottom_at": "Γ", "least_direct_gap_eV": 1.29, "band_gap_with_spin_orbit_eV": null, "sizes_of_the_largest_moments_within_atomic_spheres_μB": {"Re": 0.36}}, "ground_state": {"method": "r²SCAN+rVV10", "program": "dft", "energy_above_hull_meV_per_atom": 230, "band_gap_eV": 0.47, "band_gap_with_spin_orbit_eV": 0.46, "magnetic_order": "ferromagnetic", "kind_of_order_is_decided_in_this_method": false}, "notes_on_the_results": {"notes": ["Both edges belong to the minority spin.", "HSE06 with spin–orbit coupling isn't set up here for magnets. The change that the coupling makes in r²SCAN+rVV10 would leave a gap of 1.28 eV, but what it does to this partly filled shell there needn't hold in HSE06.", "The remaining notes are on the crystal's structure and ground state.", "The magnetic order is undecided, since the lowest states are too close to rank with confidence. The spins lie 7.3 Å or more apart and hardly couple, so they would be paramagnetic at all but the lowest temperatures.", "The gap depends on the order: in r²SCAN+rVV10 and on the same k-points, another state, with opposed spins and no net moment, has a gap that is 0.09 eV wider."]}, "run_times": {"this_property": ["HSE06 single point with band energies (50 atoms, 12 k-points, bands at 5 k-points, spin-polarised): 2.4 min on 16 vCPUs (Intel Xeon)."]}}